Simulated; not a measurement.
{"film": "amorphous MgAl₂O₄", "guest": "Ca", "method": "Plane-wave PAW DFT in our DFT code, at Γ, in fixed periodic cells with one added atom of the guest. Many starts were proposed by a learned potential, and r²SCAN found every structure here, with a cutoff of 330 eV, coarse grids and a held total spin. Energies are single points at those structures, with a free spin and the program's search for lower electronic states, in r²SCAN, r²SCAN+rVV10 and PBEsol at 570 eV, and in HSE06 and DD-PBE0 at 510 eV. (The cutoffs are smooth, and the program's warnings quote their upper ends, 10% higher.) Another method may prefer another site, spin or path than r²SCAN's. DD-PBE0 is PBE0 with 1/ε∞ of exact exchange, here 0.36. A full shell with a wide gap was tested for a magnetic state only in r²SCAN. There is no spin–orbit coupling, and no thermal or zero-point term. A cell's highest filled and lowest empty Kohn–Sham levels are given where they lie at the guest, shifted for its images, which can put them outside the gap.", "cells": "The film is modelled by 6 periodic cells, with no surface, which were chosen from 8 for a low energy and a wide gap. First the learned potential PET-MAD-S 1.6 quenched them from the melt at a median rate of about 60 K/ps, with springs to keep hot anions from pairing. r²SCAN, in an earlier build of our DFT code, then aged each by keeping whichever of over 100 local disturbances lowered it, and r²SCAN+rVV10 relaxed it to zero stress. This record uses 2 of them.", "check_against_measurements": "We found no measured energy of solution or charge level to check these against. Ten ions' bonds in silica, two silicate glasses and As₂Se₃ were a mean of 3.7% from those in X-ray absorption, and mostly too long, which missed our mark of 3%. The measured ions have compensating charges nearby, which these lack, and six are in a glass of another composition.", "known_errors": "Cells scatter by a median 0.14 eV, and in 10 trials another seed's first search moved the stablest energy by a mean of 0.15 eV (each about 6% of a typical one), and at worst by 0.65 eV. In cells four times as large, 9 energies at charge +1 moved by a mean of 0.02 eV (about 1%), 16 at +2 by 0.10 eV (2%), and 10 at higher charges by 0.25 eV (5%), and at worst by 0.53 eV. About a tenth of charged sites have a potential that is centred away from the guest, and can be further off. VASP's r²SCAN, at the same structures, differed from 21 energies of solution by a mean of 0.04 eV (1.5%). A search twice as hard found a site over 0.1 eV lower for 16 of 81 charges, and ended that much higher for 3. Real films have rarer and deeper sites, and other defects, than a few small cells do, and their density may differ.", "film_alone": {"atoms_in_a_cell": {"Al": 30, "Mg": 15, "O": 60}, "density_g_per_cm3": 3.11, "r²SCAN_permittivity_at_Γ_as_a_median_of_three_cells": {"static": 8.49, "optical": 2.79}, "gap_at_Γ_eV": {"r²SCAN": 4.29, "r²SCAN+rVV10": 4.22, "PBEsol": 3.54, "HSE06": 5.33, "DD-PBE0": 7.17}}, "definitions": "An energy of solution is that of moving one atom from its own crystal (fcc Ca, relaxed in each semilocal method on a dense mesh), or from the vacuum, to the lowest site found in a cell. Any electrons go to or from the middle of that method's gap. A real contact sets another Fermi level, and each eV higher adds the charge × 1 eV, so a negative energy needn't mean that the metal dissolves. A charge is the whole cell's, and needn't be the guest's oxidation state. Its images are corrected by Kumagai and Oba's scheme. Charges from 0 to +2 were tried. A learned potential relaxed over 100 starts in a cell, in its voids and its bonds, and at each charge r²SCAN relaxed the lowest few and some others. In cell 1 r²SCAN also started from low sites found there for Ti, Mn and Pd. In cell 2 r²SCAN also started from low sites found there for Sn, Au and Sb. The guest replaces no atom, so a slow reaction with the film could end lower. A charge has values only if r²SCAN leaves no loose electron, hole or spin in the film in at least half of the cells, though the film's own bonds may take up or give a pair of electrons. A level under 0 or over the gap lies in a band. Two of the film's atoms count as bonded up to 0.33 Å over their covalent radii's sum, unless both are Si, Ge, B or P and they share two or more N, O or C neighbours. A bond is listed as broken or made only if their distance also changes by over 0.5 Å, and a metal's contacts with metals, Si or Ge aren't listed.", "stablest_charge_at_mid-gap": {"r²SCAN": "+2", "r²SCAN+rVV10": "+2", "PBEsol": "+2", "HSE06": "+2", "DD-PBE0": "+2"}, "its_mean_energy_of_solution_eV": {"from_its_crystal": {"r²SCAN": -3.12, "r²SCAN+rVV10": -3.4, "PBEsol": -3.4}, "from_the_free_atom": {"r²SCAN": -5.22, "r²SCAN+rVV10": -5.64, "PBEsol": -5.51, "HSE06": -5.26, "DD-PBE0": -5.64}}, "methods_agree_on": {"the_sign_from_its_crystal": true, "the_sign_from_the_free_atom": true}, "by_charge": {"+2": {"mean_from_its_crystal_eV": {"r²SCAN": -3.12, "r²SCAN+rVV10": -3.4, "PBEsol": -3.4}, "mean_from_the_free_atom_eV": {"r²SCAN": -5.22, "r²SCAN+rVV10": -5.64, "PBEsol": -5.51, "HSE06": -5.26, "DD-PBE0": -5.64}, "r²SCAN_lowest_sites": {"cell 1": {"from_its_crystal_eV": -2.71, "charge_correction_in_that_eV": 0.81, "film's_bonds_changed": {"broken": {"Mg–O": 8}, "made": {"Al–O": 1, "Mg–O": 7}}, "neighbours_Å": "O 2.20, O 2.25, O 2.28, O 2.39, O 2.66, O 2.69", "guest's_Bader_charge_e": 1.6, "cell's_moment_μB": 0, "atoms_within_3.6_Å_of_the_guest_xyz": "O -1.65 -1.04 -1.01; O -0.59 0.10 2.17; O 0.51 1.57 -1.57; O 1.99 -0.37 1.28; O -0.04 2.52 0.86; O 1.35 -2.12 -0.96; Al -1.11 1.84 2.26; Al 2.49 -1.84 0.36; Al 1.08 -0.22 2.94; O -0.48 -3.16 0.71; Al -1.99 -2.62 -0.31; Al 1.17 3.05 -0.56; Mg 1.12 0.32 -3.17; Mg 3.16 1.09 0.61; Al -0.95 2.14 -2.49; Al -2.88 -0.13 -1.84; O -2.56 1.62 -1.86"}, "cell 2": {"from_its_crystal_eV": -3.53, "charge_correction_in_that_eV": 1.01, "film's_bonds_changed": "none", "neighbours_Å": "O 2.37, O 2.41, O 2.50, O 2.52, O 2.61, O 2.83, O 2.91, O 2.93", "guest's_Bader_charge_e": 1.64, "cell's_moment_μB": 0, "atoms_within_3.6_Å_of_the_guest_xyz": "O 1.40 1.90 0.22; O -1.20 0.37 -2.06; O -0.01 -2.06 -1.43; O -0.15 0.88 2.36; O 1.37 0.50 -2.17; O 2.47 -1.34 -0.32; O -2.67 1.14 0.15; O 0.65 -2.55 1.28; Al -1.35 -1.39 -2.41; Al 2.32 1.67 -1.34; Mg 1.73 -1.52 -2.21; Mg 1.83 1.46 2.21; Al -2.59 1.32 -1.58; Al 2.28 -1.96 1.43; O -2.32 -1.21 2.08; Al 0.34 -3.32 -0.28; Mg -3.27 -0.77 0.41; O -2.70 -1.74 -1.21; Al -1.33 -0.17 3.19; Al 0.13 0.75 -3.42; O 3.04 -0.23 1.76"}}}}, "charges_with_no_value": {"0": "In r²SCAN an electron lies in the film, away from the guest, in most or all of the cells.", "+1": "In r²SCAN an electron lies in the film, away from the guest, in most or all of the cells."}, "run_times": ["the guest's starting places, by geometry alone, 2 runs: 6 s each on 4 vCPUs (AMD EPYC 9755).", "relaxations with a learned potential, and not DFT, 12 runs (106 atoms): 7 to 25 s each on one shared H100.", "relaxations at each charge, in r²SCAN at the searches' cutoff, in our DFT code, 2 runs (106 atoms): 30 to 51 s each on one H100.", "relaxations at each charge, in r²SCAN at the searches' cutoff, in our DFT code, 3 runs (106 atoms): 2 to 97 s each on 4 vCPUs (AMD EPYC 9755).", "single points in r²SCAN, then r²SCAN+rVV10, then PBEsol, with the search for lower states, in our DFT code, 4 runs (105 to 106 atoms): 49 to 83 s each on 8 vCPUs (AMD EPYC, AMD EPYC 9755).", "single points in HSE06, then DD-PBE0, with the search for lower states, in our DFT code, 2 runs (105 atoms): 14 to 19 s each on one H200.", "relaxations of the film with the guest taken out, in r²SCAN at the searches' cutoff, in our DFT code, 2 runs (105 atoms): 58 to 86 s each on 4 vCPUs (AMD EPYC 9755).", "single points in r²SCAN, with the search for lower states, in our DFT code (105 atoms): 49 s on 8 vCPUs (AMD EPYC 9755).", "single points in HSE06, then DD-PBE0, with the search for lower states, in our DFT code, 2 runs (106 atoms): 16 to 17 s each on one H100.", "the free atom in r²SCAN, in our DFT code (1 atoms): 54 s on 8 vCPUs (AMD EPYC).", "the free atom in r²SCAN+rVV10, in our DFT code (1 atoms): 56 s on 8 vCPUs (AMD EPYC).", "the free atom in PBEsol, in our DFT code (1 atoms): 7 s on 8 vCPUs (AMD EPYC).", "the free atom in HSE06, in our DFT code (1 atoms): 33 s on 8 vCPUs (AMD EPYC).", "the free atom in DD-PBE0, in our DFT code (1 atoms): 59 s on 8 vCPUs (AMD EPYC).", "the guest's own crystal, relaxed in r²SCAN, in our DFT code (1 atoms): 35 s on 8 vCPUs (AMD EPYC).", "the guest's own crystal, relaxed in r²SCAN+rVV10, in our DFT code (1 atoms): 47 s on 8 vCPUs (AMD EPYC).", "the guest's own crystal, relaxed in PBEsol, in our DFT code (1 atoms): 14 s on 8 vCPUs (AMD EPYC)."]}